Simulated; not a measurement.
{"material": "amorphous SiO₂/largely crystalline HfO₂ with an oxide layer of 75% Po and 25% Lu", "family": "dipole layers between amorphous silica and largely crystalline hafnia", "design": {"dopant": "Lu", "codopant": "Po", "share": 75}, "added_cations_1e14_per_cm2": {"Lu": 1.81, "Po": 5.44}, "method": "Learned potentials made this structure. NEP89 quenched the two films, and PET-MAD relaxed them, and then, with every mass set to 25 u, melted the middle of the stack at 5000 K, held it at 3200 K for 4.5 ps, cooled it to 1400 K in 9 ps and then to 100 K, and relaxed it. r²SCAN at 500 eV (PAW, Γ point, dipole correction) then relaxed it for up to 12 steps, towards 0.12 eV/Å. Atoms tagged 0 stayed where the potentials put them, and those tagged 2 moved as one body. The undoped stacks' and crystalline oxides' values were calculated beforehand in the DFT code, with the same PAW files. A threshold shift is the vacuum step of a blank, which is the same stack with a layer of HfO₂, less this stack's.", "check_against_measurements": "This method missed its check: for six elements, differences between mean shifts were 0.32 V off, where 0.25 was allowed and predicting no change gives 0.44. That supports a large change's direction, and not its size. The other quantities are unchecked. No measured shift was compared for Lu. No measured shift was compared for Po.", "limits": "There is no silicon channel, gate metal or fixed charge, and the layer was put at the interface by hand. The potentials have no explicit long-range electrostatics. PET-MAD's energies favour large dipoles more than r²SCAN's do, so it probably exaggerates differences between layers. The slab's free faces can set its gap. The melt's height is fixed by an assumed volume for each oxide, which the added thickness mostly repeats.", "note": "This is one small glass. Its step scatters from glass to glass by 0.6 to 1.2 V, depending on the layer, so only the mean of many is a prediction. A state's shares are as the DFT code divides it among the atoms, and another division would give other shares.", "zero_of_the_shifts": "The blank only adds HfO₂ to HfO₂, which should shift nothing, yet its vacuum step lies 0.26 ± 0.05 V from that of the stack with no layer, for an unknown cause. So the zero of these shifts is unsure by about that much, and those from the blank were mostly more negative than the measured ones.", "threshold_shift_of_all_cells_V": {"mean": -0.796, "standard_error": 0.071, "cells": 125, "mean_from_the_stack_with_no_layer": -0.527}, "r2SCAN": {"vacuum_step_hafnia_less_silica_eV": 0.124, "slab_gap_eV": 2.69, "highest_filled_state_shares": {"Si": 0.0, "O": 0.96, "Hf": 0.04, "Po": 0.0, "Lu": 0.0}, "lowest_empty_state_shares": {"Si": 0.03, "O": 0.48, "Hf": 0.05, "Po": 0.43, "Lu": 0.0}, "threshold_shift_V": -1.729, "largest_force_left_eV_per_angstrom": 0.116, "dopants": {"Lu": {"effective_coordination_number": 5.98, "oxygen_bond_angstrom": 2.23, "share_of_its_oxygens_on_Si": 0.38, "share_of_its_oxygens_on_Hf": 0.69}, "Po": {"effective_coordination_number": 3.84, "oxygen_bond_angstrom": 2.11, "share_of_its_oxygens_on_Si": 0.43, "share_of_its_oxygens_on_Hf": 0.48}}, "Si_O_Si_bridges": 40, "oxygens_on_one_Si": 16, "O_O_bonds": 0}, "structure_from_the_learned_potentials": {"cell_angstrom": [10.5, 10.5, 30.0], "elements": "Si Si O O Si O O Si O Si Si Si O O O O Si Si O O O O Si O O O O O Si O Si O O O O O Si O Si O Si O O O O O O O O O Si O Si Si Si Si O Si O O O O O Si Si O O O O O O Si O Hf O Hf O O O O O O O O O Hf O Hf Hf O O O O O O Hf Hf O Hf Hf O O O O O O Hf Hf O Hf Hf Hf O O Hf O Hf O O Hf O Hf O O Hf Hf O Hf O O O O O O Hf O O O O Hf O Hf O O Po O Po O O Po O O O O O O O Po Po O O Po O O Lu O Lu", "tags": "01100001000110100010110101011010010101101011100000010111000111101101010122212111112121121221121211112112222111212221222222221211222111221122111111111111111111111111111", "positions_angstrom": [[4.136, 7.156, 6.651], [8.893, 0.774, 14.246], [7.453, 3.318, 11.549], [8.192, 3.64, 8.969], [0.783, 10.255, 6.303], [3.46, 0.611, 9.335], [5.888, 6.121, 8.87], [5.138, 6.165, 11.949], [10.328, 5.417, 8.248], [1.398, 2.364, 6.797], [1.23, 7.497, 6.222], [4.351, 3.005, 14.645], [8.0, 8.136, 11.597], [1.045, 3.868, 6.373], [2.492, 3.235, 10.692], [9.166, 0.664, 9.168], [3.33, 0.616, 7.728], [4.938, 7.411, 9.266], [9.493, 10.085, 13.289], [4.761, 0.127, 7.188], [5.56, 2.871, 13.542], [4.934, 3.924, 15.871], [5.347, 4.935, 7.848], [3.102, 1.069, 11.953], [4.253, 4.158, 8.757], [6.761, 6.057, 12.135], [7.31, 9.97, 7.404], [0.955, 6.261, 10.406], [8.224, 6.51, 11.706], [4.71, 5.647, 6.532], [8.528, 3.883, 10.484], [0.608, 2.029, 8.178], [0.932, 1.259, 5.668], [0.882, 1.068, 10.658], [3.703, 7.352, 8.21], [4.587, 4.763, 11.332], [5.804, 9.42, 7.472], [4.946, 2.301, 10.514], [8.602, 4.573, 15.32], [8.168, 1.87, 7.023], [10.377, 1.764, 9.593], [9.794, 10.191, 6.899], [7.743, 1.554, 13.42], [5.163, 10.249, 11.481], [4.661, 6.463, 13.411], [0.265, 6.257, 5.779], [1.03, 7.616, 7.852], [5.348, 8.243, 6.404], [2.071, 10.156, 7.321], [5.714, 8.797, 8.976], [7.937, 3.423, 7.396], [9.908, 3.013, 10.528], [8.584, 0.428, 7.646], [1.82, 2.062, 11.655], [4.048, 3.656, 10.311], [0.622, 6.704, 11.947], [6.418, 3.913, 7.219], [10.377, 4.962, 6.686], [2.784, 7.264, 5.794], [4.663, 7.293, 10.845], [9.61, 6.386, 12.577], [8.636, 5.484, 10.523], [8.453, 6.143, 15.75], [0.256, 6.779, 9.017], [4.238, 0.856, 10.754], [3.834, 1.557, 15.236], [2.973, 2.084, 7.098], [9.663, 7.904, 9.515], [0.846, 8.879, 5.452], [0.628, 8.375, 11.89], [8.918, 4.305, 6.441], [7.133, 3.026, 13.117], [3.791, 0.308, 24.484], [10.411, 7.306, 23.02], [6.277, 2.057, 22.72], [6.141, 5.505, 20.356], [6.275, 5.556, 22.728], [2.213, 4.685, 16.115], [10.115, 7.498, 18.592], [7.27, 10.011, 20.437], [10.432, 4.092, 20.809], [7.685, 6.968, 19.998], [1.026, 9.054, 22.728], [5.486, 8.641, 18.74], [1.023, 5.557, 22.734], [1.137, 3.046, 14.942], [3.995, 1.966, 18.246], [2.498, 2.057, 24.112], [0.696, 3.426, 19.111], [9.039, 3.805, 24.489], [9.0, 2.062, 22.525], [3.196, 9.085, 13.71], [6.028, 4.894, 18.454], [3.753, 2.063, 22.528], [7.05, 2.022, 19.293], [10.41, 3.806, 23.017], [4.062, 2.18, 20.262], [4.644, 0.339, 20.806], [7.741, 3.624, 18.415], [2.769, 0.809, 17.124], [6.276, 9.055, 22.725], [5.077, 7.185, 20.908], [3.048, 3.712, 14.012], [3.751, 9.054, 22.532], [3.789, 3.806, 24.487], [8.997, 5.555, 22.532], [2.497, 5.555, 24.117], [0.509, 9.143, 19.718], [1.657, 6.236, 13.019], [7.555, 8.69, 19.039], [2.497, 9.055, 24.116], [8.524, 0.99, 20.226], [9.04, 0.309, 24.479], [9.038, 7.306, 24.49], [7.746, 9.054, 24.113], [7.824, 4.467, 20.345], [10.414, 0.306, 23.012], [6.598, 3.805, 24.538], [3.748, 5.555, 22.53], [7.748, 2.057, 24.109], [3.788, 7.305, 24.485], [5.164, 0.307, 23.014], [6.6, 0.308, 24.538], [1.348, 3.804, 24.544], [9.441, 5.85, 20.297], [7.746, 5.555, 24.115], [9.098, 10.021, 18.692], [5.09, 8.28, 16.751], [1.351, 0.307, 24.538], [1.348, 7.308, 24.548], [6.598, 7.307, 24.541], [4.272, 6.466, 16.648], [10.366, 0.197, 20.86], [10.238, 4.419, 15.152], [5.16, 3.806, 23.013], [9.0, 9.052, 22.53], [5.032, 3.849, 20.842], [1.543, 5.256, 18.548], [1.026, 2.058, 22.725], [5.161, 7.304, 23.014], [1.24, 2.356, 16.95], [4.224, 8.928, 20.387], [10.013, 8.494, 15.979], [9.554, 2.199, 18.716], [0.312, 6.254, 17.104], [5.755, 8.897, 14.886], [9.546, 9.351, 11.082], [1.946, 7.492, 15.751], [2.182, 2.612, 20.052], [1.182, 8.947, 14.537], [9.522, 4.89, 18.404], [9.921, 1.76, 15.007], [2.424, 8.66, 19.854], [1.392, 0.129, 15.617], [1.039, 2.432, 12.981], [1.272, 10.46, 18.263], [8.277, 10.455, 15.542], [8.149, 8.278, 15.146], [3.836, 4.633, 17.467], [3.807, 9.679, 16.873], [8.011, 3.58, 16.444], [4.736, 10.293, 13.675], [10.432, 7.46, 20.958], [7.871, 4.204, 13.922], [3.034, 5.972, 14.508], [7.214, 8.293, 16.972], [10.096, 0.704, 17.047]]}, "structure_after_r2SCAN": {"cell_angstrom": [10.5, 10.5, 30.0], "elements": "Si Si O O Si O O Si O Si Si Si O O O O Si Si O O O O Si O O O O O Si O Si O O O O O Si O Si O Si O O O O O O O O O Si O Si Si Si Si O Si O O O O O Si Si O O O O O O Si O Hf O Hf O O O O O O O O O Hf O Hf Hf O O O O O O Hf Hf O Hf Hf O O O O O O Hf Hf O Hf Hf Hf O O Hf O Hf O O Hf O Hf O O Hf Hf O Hf O O O O O O Hf O O O O Hf O Hf O O Po O Po O O Po O O O O O O O Po Po O O Po O O Lu O Lu", "tags": "01100001000110100010110101011010010101101011100000010111000111101101010122212111112121121221121211112112222111212221222222221211222111221122111111111111111111111111111", "positions_angstrom": [[4.136, 7.156, 6.651], [9.05, 0.716, 14.21], [7.511, 3.255, 11.484], [8.192, 3.64, 8.969], [0.783, 10.255, 6.303], [3.46, 0.611, 9.335], [5.888, 6.121, 8.87], [5.222, 6.139, 11.91], [10.328, 5.417, 8.248], [1.398, 2.364, 6.797], [1.23, 7.497, 6.222], [4.47, 2.942, 14.508], [8.072, 8.161, 11.621], [1.045, 3.868, 6.373], [2.529, 3.219, 10.659], [9.166, 0.664, 9.168], [3.33, 0.616, 7.728], [4.938, 7.411, 9.266], [9.659, 10.047, 13.233], [4.761, 0.127, 7.188], [5.692, 2.744, 13.437], [5.09, 3.845, 15.719], [5.347, 4.935, 7.848], [3.133, 1.045, 11.923], [4.253, 4.158, 8.757], [6.847, 6.042, 12.03], [7.31, 9.97, 7.404], [1.029, 6.264, 10.371], [8.316, 6.533, 11.669], [4.71, 5.647, 6.532], [8.589, 3.874, 10.466], [0.608, 2.029, 8.178], [0.932, 1.259, 5.668], [0.905, 1.037, 10.631], [3.703, 7.352, 8.21], [4.65, 4.738, 11.316], [5.804, 9.42, 7.472], [4.98, 2.281, 10.481], [8.748, 4.518, 15.221], [8.168, 1.87, 7.023], [10.394, 1.745, 9.584], [9.794, 10.191, 6.899], [7.913, 1.488, 13.353], [5.241, 10.272, 11.485], [4.804, 6.425, 13.393], [0.265, 6.257, 5.779], [1.03, 7.616, 7.852], [5.348, 8.243, 6.404], [2.071, 10.156, 7.321], [5.714, 8.797, 8.976], [7.937, 3.423, 7.396], [9.964, 3.008, 10.5], [8.584, 0.428, 7.646], [1.87, 2.035, 11.609], [4.085, 3.636, 10.3], [0.737, 6.749, 11.903], [6.418, 3.913, 7.219], [10.377, 4.962, 6.686], [2.784, 7.264, 5.794], [4.685, 7.279, 10.846], [9.716, 6.465, 12.542], [8.758, 5.464, 10.535], [8.575, 6.083, 15.612], [0.256, 6.779, 9.017], [4.278, 0.836, 10.747], [3.923, 1.505, 15.08], [2.973, 2.084, 7.098], [9.666, 7.875, 9.543], [0.846, 8.879, 5.452], [0.755, 8.412, 11.792], [8.918, 4.305, 6.441], [7.262, 2.942, 13.053], [4.064, 0.174, 24.343], [10.684, 7.172, 22.879], [6.55, 1.922, 22.579], [6.37, 5.375, 20.239], [6.548, 5.421, 22.586], [2.383, 4.561, 16.03], [10.444, 7.41, 18.409], [7.493, 9.904, 20.358], [10.683, 3.954, 20.67], [7.938, 6.834, 19.816], [1.299, 8.92, 22.587], [5.671, 8.602, 18.6], [1.297, 5.423, 22.592], [1.286, 2.983, 14.886], [4.211, 1.928, 18.083], [2.771, 1.923, 23.971], [0.947, 3.278, 18.991], [9.313, 3.671, 24.348], [9.274, 1.927, 22.384], [3.348, 9.033, 13.611], [6.224, 4.747, 18.323], [4.026, 1.929, 22.387], [7.278, 1.869, 19.161], [10.684, 3.672, 22.876], [4.311, 2.049, 20.148], [4.87, 0.206, 20.634], [7.98, 3.471, 18.312], [2.959, 0.721, 17.028], [6.549, 8.921, 22.584], [5.357, 7.073, 20.746], [3.185, 3.671, 13.862], [4.025, 8.92, 22.39], [4.062, 3.672, 24.346], [9.271, 5.421, 22.391], [2.77, 5.421, 23.976], [0.746, 8.988, 19.612], [1.771, 6.323, 12.998], [7.733, 8.596, 18.952], [2.77, 8.92, 23.974], [8.76, 0.868, 20.15], [9.313, 0.174, 24.338], [9.311, 7.172, 24.349], [8.019, 8.92, 23.972], [8.057, 4.332, 20.201], [10.687, 0.172, 22.871], [6.872, 3.671, 24.397], [4.021, 5.421, 22.389], [8.021, 1.923, 23.968], [4.061, 7.171, 24.344], [5.437, 0.172, 22.873], [6.874, 0.174, 24.397], [1.621, 3.67, 24.403], [9.676, 5.702, 20.196], [8.019, 5.42, 23.974], [9.3, 9.875, 18.582], [5.294, 8.201, 16.643], [1.624, 0.173, 24.397], [1.621, 7.174, 24.407], [6.871, 7.172, 24.4], [4.459, 6.388, 16.566], [10.612, 0.075, 20.713], [10.385, 4.361, 15.053], [5.433, 3.672, 22.872], [9.273, 8.918, 22.389], [5.281, 3.71, 20.694], [1.826, 5.11, 18.456], [1.299, 1.924, 22.584], [5.434, 7.17, 22.873], [1.438, 2.249, 16.862], [4.432, 8.796, 20.293], [10.19, 8.437, 15.864], [9.775, 2.076, 18.606], [0.595, 6.078, 17.033], [5.968, 8.806, 14.75], [9.618, 9.35, 11.098], [2.126, 7.415, 15.716], [2.426, 2.45, 19.91], [1.368, 8.841, 14.478], [9.78, 4.766, 18.269], [10.086, 1.686, 14.969], [2.663, 8.509, 19.693], [1.571, 0.036, 15.506], [1.087, 2.42, 12.924], [1.504, 10.334, 18.144], [8.427, 10.384, 15.482], [8.343, 8.198, 15.073], [4.099, 4.513, 17.371], [4.046, 9.642, 16.586], [8.178, 3.5, 16.328], [4.884, 10.223, 13.668], [10.686, 7.31, 20.81], [8.006, 4.139, 13.823], [3.177, 5.89, 14.466], [7.412, 8.194, 16.868], [10.282, 0.55, 16.974]]}, "run_times": ["melt and quench of 2 cells with the learned potential PET-MAD, 64 runs (167 atoms): 2,198 to 5,566 s each on 4 vCPUs (AMD EPYC, Intel Xeon).", "r²SCAN relaxation, 126 runs (167 atoms): 464 to 2,508 s each on 16 vCPUs (AMD EPYC, Intel Xeon).", "HSE06 single point, 4 runs (167 atoms): 649 to 1,400 s each on 16 vCPUs (AMD EPYC, Intel Xeon)."]}